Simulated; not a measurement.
{"formula": "FeNi2Rh", "space_group": "I-4m2", "property": "electric field gradients and quadrupole couplings", "method": {"name": "r²SCAN", "program": "our DFT code", "known_error": "In our tests on 74 crystals, none a known magnet or with a U, 83 quadrupole couplings lay typically 10% from the measured ones, but small ones can be far off, and in four salts with nearly degenerate d orbitals Fe's Mössbauer splittings were mostly 1.6 to 3 times too large."}, "notes": ["The gradients are for atoms at rest. Vzz is the tensor's principal value of largest size. A coupling is the size of eQVzz/h, for the isotope's tabulated quadrupole moment Q (Stone, IAEA, INDC(NDS)-0833, 2021). A site's number counts its element's sites in the structure's order.", "The gradients are those of the magnetic state, whose order, uneven filling of the orbitals or slight distortion can give a site a gradient or an asymmetry that the structure's symmetry forbids. Where it makes a site's atoms differ, the largest is given. An NQR line leaves out the hyperfine field of that order, which would split it.", "The remaining notes are on the crystal's structure and ground state.", "r²SCAN puts the magnetic metals Cr, Fe and Co too low in energy beside many of their compounds, so one that has been made can seem unstable, most of all where that element is among its competing phases.", "r²SCAN can give a metal moments that are too large, or that the real one lacks, and can choose the wrong order."], "caution": "Some of these results are doubtful; see the notes after them.", "structure": {"cell": {"a": 3.662, "c": 7.1}, "sites": [["Fe", "2a", 0, 0, 0], ["Ni", "2b", 0, 0, 0.5], ["Ni", "2c", 0, 0.5, 0.25], ["Rh", "2d", 0, 0.5, 0.75]], "relaxed_in": "r²SCAN", "starting_structure": "a calculated one from the Alexandria database"}, "values": {"sites": {"Fe": {"Vzz_1e21_V_per_m2": -3.21, "asymmetry": 0.0}, "Ni1": {"Vzz_1e21_V_per_m2": -1.12, "asymmetry": 0.0, "Vzz_axis": "along c", "isotope": "61Ni", "quadrupole_coupling_size_MHz": 4.39, "highest_NQR_line_MHz": 2.2}, "Ni2": {"Vzz_1e21_V_per_m2": 2.08, "asymmetry": 0.0, "Vzz_axis": "along c", "isotope": "61Ni", "quadrupole_coupling_size_MHz": 8.13, "highest_NQR_line_MHz": 4.06}, "Rh": {"Vzz_1e21_V_per_m2": 0.74, "asymmetry": 0.0}}}, "ground_state": {"method": "r²SCAN", "program": "our DFT code", "energy_above_hull_meV_per_atom": 46, "magnetic_order": "ferromagnetic"}, "notes_on_the_results": {"notes": ["By Löwdin's projections, Ni1's d orbitals hold 8.74 electrons, and dxy + dx²−y² − (dxz + dyz)/2 − dz² is +0.01, with z along the axis of Vzz; Ni2's d orbitals hold 8.79 electrons, and dxy + dx²−y² − (dxz + dyz)/2 − dz² is −0.02, with z along the axis of Vzz. These counts move charge from anions to cations, so they compare only between sites with like neighbours, and to about 0.03 electron. A positive imbalance makes Vzz more positive, but uneven p orbitals, which aren't counted, often outweigh it.", "The gradient at Ni1 and Ni2 is less sure than the known error says. In our repeats of gradients over 0.3 × 10²¹ V/m² that passed our other checks, our DFT code's and VASP's sizes differed by over a quarter at 17 of 48 sites of Ni and 12 of 44 of Ir, against 4% of all others.", "At Fe and Rh, a coarser mesh of k-points may change the gradient by up to a quarter, or by 0.04 × 10²¹ V/m² where it is small.", "The remaining notes are on the crystal's structure and ground state.", "The crystal lies 46 meV per atom above another structure of this formula, one from Alexandria in space group P4/mmm.", "The ground state leaves out spin–orbit coupling, which is strong on Rh, and can change or remove the moments, and with them the order and any gap."]}, "run_times": {"this_property": ["Our DFT code, r²SCAN single point with electric field gradients, 2 runs (4 atoms, spin-polarised): 90 s (8,192 k-points) and 2.6 min (21,296 k-points) on 16 vCPUs (Intel Xeon).", "Our DFT code, r²SCAN single point (4 atoms, 4,500 k-points, spin-polarised): 3.2 min on 4 vCPUs (Intel Xeon).", "Together these used 79 vCPU-minutes."]}}